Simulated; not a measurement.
{"material": "amorphous Zn₀.₈Al₀.₂O₁.₁ on GaSb", "family": "amorphous insulators on silicon, germanium and other cubic channels", "design": {"channel": "GaSb", "host": "Zn", "guest": "Al", "share": 0.2, "nitrogen": 0}, "what": "one periodic stack of amorphous Zn₀.₈Al₀.₂O₁.₁ and GaSb(001), with two interfaces", "formula": "Al20Ga48Zn80O122Sb40", "method": "A stack is periodic, with two abrupt interfaces on GaSb(001), and has no native oxide, interlayer, hydrogen or fixed charge. Both of the channel's faces end in Ga. The insulator has just enough extra anions to take the electrons of the faces' cut bonds. The insulator was melted and quenched between the faces by the learned potential PET-MAD, with every mass set to 25 u, under restraints that keep the channel whole, its back bonds free of anions, the anions apart and the film unpolarised. Then r²SCAN relaxed it for up to about eight steps at one k-point, with the channel's inner planes held, and lined up the two sides by the potentials at their atoms. The insulator's edges are medians over 6 cells of the glass alone, which PET-MAD quenched and r²SCAN relaxed. They are from PBE0 with 1/ε∞ of exact exchange, in one snapshot of PET-MAD's zero-point and 300 K vibrations. The channel's edges are HSE06's at r²SCAN's lattice, with the valence edge raised as spin–orbit coupling raises r²SCAN's. The code is our DFT code, but for the channel's lattice and spin–orbit shift and the glass's ε∞, which are VASP's.", "check_against_measurements": {"summary": "This method failed its check, against internal photoemission from one group on 12 channels and photoemission from seven groups on silicon. Between channels, a change in the insulator's conduction edge over the channel's valence edge was 0.68 eV off (root mean square), where 0.5 was allowed and predicting no change gives 0.70. A change of insulator was 0.69 eV off for electrons, against 0.64, and 0.87 for holes, against 0.92. Without silica, both were about twice as far off as predicting no change. Against internal photoemission, the conduction edges of insulators other than silica lay 0.5 eV too low on silicon, on average, and 0.5 eV too high on germanium. Barriers for holes were 0.7 eV too high on average, and Al₂O₃'s and HfO₂'s on silicon 0.9 to 2.3 eV too high. Nine of the alloy channels weren't compared, SiGe among them. The channel's gap, which the barrier for electrons subtracts, is unchecked, as are the density, the permittivity and the bonds.", "properties": {}}, "caveats": ["The potential feels no long-range field, and it sets where the ions near the interface end up, and so the interface's dipole. Melting eight pairs again in r²SCAN moved their mean barriers by up to 0.7 eV, and the standard errors leave that out.", "A stack has a gap if r²SCAN gives it over 0.3 eV at its one k-point. The others are averaged in, and the mean is unsound if they are the majority.", "By our own rule, a cell is partly crystallised if its cations' strongest Bragg peak is over half a perfect crystal's. Glassy ones have 0.15 to 0.4 of it, and some lie between.", "The hybrid's gaps of these glasses can miss those of real films by about 2 eV either way. Silica's is 9.9 eV against a measured 8.9 (Afanas'ev and Stesmans, 2000)."], "this_stack": {"electron_barrier_ev": 0.098, "hole_barrier_ev": 3.308, "r2scan_gap_at_one_k_point_ev": 0.626}, "mean_of_all_stacks": {"electron_barrier_ev": 0.014, "hole_barrier_ev": 3.392, "percent_with_a_gap": 80.0}, "partly_crystallised": false, "strongest_bragg_peak_of_the_cations": 0.236, "mean_atom_of_the_channel_faces": {"bonds_to_insulator_anions": 2.125, "bonds_to_insulator_cations": 0.25, "bonds_along_the_face": 0.0, "share_with_under_four_bonds": 0.0}, "largest_force_left_ev_angstrom": 0.074, "quench_ps": 15.3, "structure_from_learned_potential": {"lattice_angstrom": [[12.272, 0.0, 0.0], [0.0, 12.272, 0.0], [0.0, 0.0, 36.356]], "sites_fractional": [["Ga", 0.0281, 0.0359, 0.4222], ["Ga", 0.247, 0.2363, 0.4299], ["Ga", 0.0235, 0.5314, 0.4143], ["Ga", 0.2289, 0.74, 0.4231], ["Ga", 0.529, 0.0385, 0.4243], ["Ga", 0.7353, 0.2354, 0.4267], ["Ga", 0.5194, 0.5467, 0.4255], ["Ga", 0.728, 0.73, 0.4209], ["Sb", 0.1358, 0.3743, 0.3826], ["Sb", 0.3802, 0.1342, 0.3824], ["Sb", 0.1261, 0.8841, 0.3813], ["Sb", 0.3766, 0.6379, 0.3802], ["Sb", 0.6225, 0.3828, 0.3861], ["Sb", 0.876, 0.1335, 0.3808], ["Sb", 0.6254, 0.8829, 0.382], ["Sb", 0.8708, 0.6304, 0.377], ["Ga", 0.0037, 0.2553, 0.3387], ["Ga", 0.2546, 0.0041, 0.3391], ["Ga", 0.0018, 0.7565, 0.338], ["Ga", 0.2554, 0.5025, 0.3389], ["Ga", 0.5039, 0.2581, 0.3395], ["Ga", 0.7543, 0.0017, 0.3388], ["Ga", 0.5032, 0.7576, 0.338], ["Ga", 0.7478, 0.4968, 0.3386], ["Sb", 0.125, 0.125, 0.2954], ["Sb", 0.375, 0.375, 0.2954], ["Sb", 0.125, 0.625, 0.2954], ["Sb", 0.375, 0.875, 0.2954], ["Sb", 0.625, 0.125, 0.2954], ["Sb", 0.875, 0.375, 0.2954], ["Sb", 0.625, 0.625, 0.2954], ["Sb", 0.875, 0.875, 0.2954], ["Ga", 0.0, 0.0, 0.2532], ["Ga", 0.25, 0.25, 0.2532], ["Ga", 0.0, 0.5, 0.2532], ["Ga", 0.25, 0.75, 0.2532], ["Ga", 0.5, 0.0, 0.2532], ["Ga", 0.75, 0.25, 0.2532], ["Ga", 0.5, 0.5, 0.2532], ["Ga", 0.75, 0.75, 0.2532], ["Sb", 0.125, 0.375, 0.211], ["Sb", 0.375, 0.125, 0.211], ["Sb", 0.125, 0.875, 0.211], ["Sb", 0.375, 0.625, 0.211], ["Sb", 0.625, 0.375, 0.211], ["Sb", 0.875, 0.125, 0.211], ["Sb", 0.625, 0.875, 0.211], ["Sb", 0.875, 0.625, 0.211], ["Ga", 0.0, 0.25, 0.1688], ["Ga", 0.25, 0.0, 0.1688], ["Ga", 0.0, 0.75, 0.1688], ["Ga", 0.25, 0.5, 0.1688], ["Ga", 0.5, 0.25, 0.1688], ["Ga", 0.75, 0.0, 0.1688], ["Ga", 0.5, 0.75, 0.1688], ["Ga", 0.75, 0.5, 0.1688], ["Sb", 0.125, 0.125, 0.1266], ["Sb", 0.375, 0.375, 0.1266], ["Sb", 0.125, 0.625, 0.1266], ["Sb", 0.375, 0.875, 0.1266], ["Sb", 0.625, 0.125, 0.1266], ["Sb", 0.875, 0.375, 0.1266], ["Sb", 0.625, 0.625, 0.1266], ["Sb", 0.875, 0.875, 0.1266], ["Ga", 0.9992, 0.0036, 0.0803], ["Ga", 0.2508, 0.2459, 0.0826], ["Ga", 0.0016, 0.4971, 0.0836], ["Ga", 0.2539, 0.7476, 0.0872], ["Ga", 0.5063, 0.9936, 0.0828], ["Ga", 0.7569, 0.244, 0.0832], ["Ga", 0.5072, 0.4927, 0.0832], ["Ga", 0.7618, 0.7399, 0.0832], ["Sb", 0.1213, 0.3679, 0.0405], ["Sb", 0.373, 0.1088, 0.04], ["Sb", 0.1408, 0.8696, 0.0433], ["Sb", 0.3898, 0.6378, 0.0454], ["Sb", 0.6322, 0.3616, 0.0392], ["Sb", 0.879, 0.138, 0.0339], ["Sb", 0.6471, 0.8755, 0.0415], ["Sb", 0.8775, 0.611, 0.0396], ["Ga", 0.9684, 0.2936, 0.9816], ["Ga", 0.2908, 0.9476, 0.9951], ["Ga", 0.0386, 0.7219, 0.0048], ["Ga", 0.246, 0.5253, 0.0102], ["Ga", 0.5293, 0.1974, 0.0001], ["Ga", 0.7413, 0.0174, 0.9916], ["Ga", 0.5076, 0.7684, 0.0006], ["Ga", 0.7468, 0.4798, 0.9889], ["Zn", 0.4843, 0.7651, 0.9156], ["O", 0.0908, 0.7683, 0.8818], ["O", 0.6972, 0.8748, 0.855], ["Zn", 0.7405, 0.8799, 0.9111], ["O", 0.366, 0.4111, 0.614], ["Zn", 0.5169, 0.9645, 0.7723], ["O", 0.3834, 0.9539, 0.6787], ["Zn", 0.7906, 0.1585, 0.7746], ["O", 0.5689, 0.7976, 0.5857], ["Zn", 0.7962, 0.5138, 0.6637], ["Zn", 0.8802, 0.5212, 0.5453], ["Zn", 0.0399, 0.2846, 0.9056], ["Zn", 0.1899, 0.8416, 0.8514], ["O", 0.268, 0.5378, 0.7632], ["Zn", 0.1158, 0.2965, 0.7153], ["O", 0.0793, 0.4576, 0.7171], ["Zn", 0.7587, 0.9953, 0.652], ["O", 0.0967, 0.354, 0.7961], ["Zn", 0.6296, 0.4928, 0.5617], ["Zn", 0.6395, 0.1111, 0.5007], ["O", 0.6401, 0.1255, 0.4462], ["Zn", 0.7444, 0.3, 0.5147], ["O", 0.408, 0.4368, 0.5334], ["Zn", 0.537, 0.895, 0.4972], ["Zn", 0.659, 0.3838, 0.8772], ["O", 0.5096, 0.6537, 0.7399], ["O", 0.6217, 0.9734, 0.7344], ["O", 0.9184, 0.6506, 0.8377], ["Zn", 0.9984, 0.9354, 0.6247], ["Al", 0.473, 0.5458, 0.5082], ["O", 0.7955, 0.1357, 0.6799], ["Al", 0.2036, 0.7844, 0.5942], ["Zn", 0.414, 0.8423, 0.64], ["Zn", 0.0962, 0.4957, 0.7714], ["Al", 0.5575, 0.9054, 0.8607], ["O", 0.5591, 0.6386, 0.8941], ["O", 0.7591, 0.6111, 0.9602], ["Zn", 0.1161, 0.0953, 0.8585], ["Al", 0.4316, 0.3233, 0.8464], ["Zn", 0.0523, 0.6346, 0.481], ["O", 0.4335, 0.1887, 0.5633], ["O", 0.4047, 0.0014, 0.6104], ["Zn", 0.4598, 0.0226, 0.5611], ["Zn", 0.2263, 0.0086, 0.7908], ["O", 0.4689, 0.2634, 0.9593], ["Zn", 0.975, 0.5892, 0.7129], ["O", 0.1161, 0.6431, 0.4306], ["Zn", 0.3566, 0.395, 0.7685], ["Zn", 0.2384, 0.4754, 0.7096], ["Zn", 0.0701, 0.5345, 0.95], ["O", 0.0233, 0.7426, 0.6987], ["O", 0.5094, 0.2325, 0.8187], ["Al", 0.457, 0.0551, 0.6528], ["Zn", 0.877, 0.8721, 0.4858], ["Zn", 0.525, 0.4508, 0.6349], ["Zn", 0.9981, 0.2853, 0.5552], ["Zn", 0.2699, 0.6899, 0.5109], ["O", 0.3471, 0.7722, 0.5994], ["O", 0.4219, 0.5225, 0.4644], ["O", 0.542, 0.6938, 0.959], ["O", 0.0407, 0.2414, 0.672], ["O", 0.2842, 0.3275, 0.723], ["O", 0.4069, 0.8863, 0.5342], ["Al", 0.6051, 0.1462, 0.8397], ["O", 0.0034, 0.9832, 0.6782], ["Zn", 0.5965, 0.6883, 0.6211], ["Zn", 0.8081, 0.0451, 0.5643], ["O", 0.1337, 0.701, 0.6261], ["O", 0.4279, 0.1939, 0.6533], ["O", 0.8762, 0.0364, 0.7518], ["O", 0.0749, 0.3778, 0.9493], ["Al", 0.0188, 0.2328, 0.7908], ["Zn", 0.9754, 0.3695, 0.4842], ["Zn", 0.5697, 0.2657, 0.773], ["O", 0.393, 0.2551, 0.885], ["Zn", 0.5541, 0.5641, 0.7804], ["O", 0.9705, 0.5636, 0.9125], ["Zn", 0.9381, 0.1111, 0.7044], ["Zn", 0.6757, 0.7761, 0.8082], ["Zn", 0.9903, 0.9863, 0.7859], ["Zn", 0.4012, 0.7774, 0.8214], ["O", 0.7895, 0.1369, 0.5226], ["O", 0.8242, 0.7544, 0.8972], ["O", 0.1941, 0.9955, 0.5109], ["O", 0.36, 0.9705, 0.7674], ["O", 0.8907, 0.2283, 0.8124], ["O", 0.9901, 0.2177, 0.6], ["Zn", 0.14, 0.0912, 0.9421], ["Zn", 0.5994, 0.878, 0.6905], ["Zn", 0.8678, 0.3531, 0.7339], ["Zn", 0.8623, 0.1775, 0.6316], ["Zn", 0.4289, 0.2802, 0.5172], ["O", 0.4294, 0.89, 0.9776], ["Zn", 0.7996, 0.9848, 0.8357], ["Zn", 0.1155, 0.5442, 0.5522], ["Al", 0.1039, 0.2462, 0.6282], ["O", 0.1867, 0.5555, 0.5022], ["O", 0.1348, 0.2572, 0.8649], ["O", 0.7656, 0.8731, 0.6876], ["Zn", 0.8855, 0.6848, 0.9399], ["Zn", 0.172, 0.6936, 0.6776], ["Zn", 0.9889, 0.4119, 0.655], ["O", 0.6625, 0.5831, 0.6534], ["O", 0.2501, 0.1999, 0.9462], ["Zn", 0.8951, 0.1381, 0.4848], ["O", 0.0201, 0.2269, 0.5051], ["Zn", 0.9032, 0.748, 0.5476], ["O", 0.5091, 0.565, 0.594], ["O", 0.6934, 0.2426, 0.862], ["O", 0.6484, 0.617, 0.823], ["O", 0.9519, 0.5691, 0.6526], ["O", 0.2586, 0.5586, 0.6673], ["O", 0.9829, 0.2428, 0.743], ["O", 0.1611, 0.5086, 0.8471], ["Al", 0.7535, 0.338, 0.5996], ["O", 0.7287, 0.2928, 0.7504], ["Zn", 0.274, 0.5825, 0.8195], ["Zn", 0.4188, 0.287, 0.6954], ["Zn", 0.9143, 0.0604, 0.9206], ["Zn", 0.6468, 0.1177, 0.7036], ["O", 0.7291, 0.5108, 0.895], ["O", 0.9722, 0.5048, 0.4613], ["Zn", 0.3584, 0.6514, 0.7391], ["O", 0.2465, 0.747, 0.8121], ["Zn", 0.91, 0.7165, 0.7892], ["Zn", 0.8628, 0.443, 0.9158], ["O", 0.9227, 0.7889, 0.6226], ["O", 0.9989, 0.7714, 0.5012], ["Zn", 0.4664, 0.4217, 0.9651], ["Zn", 0.6191, 0.3707, 0.719], ["Al", 0.3822, 0.1975, 0.9274], ["Zn", 0.362, 0.2489, 0.6081], ["Zn", 0.1272, 0.1202, 0.4943], ["Zn", 0.3215, 0.9309, 0.4886], ["O", 0.534, 0.8552, 0.8109], ["O", 0.0358, 0.6415, 0.767], ["O", 0.7826, 0.3978, 0.5556], ["O", 0.9982, 0.7763, 0.9597], ["O", 0.9524, 0.0031, 0.466], ["Zn", 0.588, 0.2235, 0.5728], ["O", 0.5154, 0.4333, 0.6867], ["Zn", 0.7806, 0.6264, 0.8621], ["O", 0.5899, 0.2591, 0.5173], ["O", 0.5816, 0.9026, 0.9164], ["Zn", 0.8929, 0.8006, 0.6744], ["O", 0.1375, 0.1328, 0.4405], ["Al", 0.6349, 0.5939, 0.9342], ["O", 0.5397, 0.2176, 0.7231], ["Zn", 0.7742, 0.9139, 0.7421], ["O", 0.5152, 0.4184, 0.7662], ["Zn", 0.5619, 0.6132, 0.6929], ["O", 0.8546, 0.0874, 0.8726], ["Al", 0.3829, 0.5156, 0.5746], ["O", 0.4235, 0.8423, 0.8731], ["O", 0.7939, 0.6415, 0.5298], ["O", 0.8538, 0.3886, 0.9678], ["O", 0.6137, 0.3748, 0.5987], ["O", 0.3162, 0.3655, 0.8207], ["Zn", 0.677, 0.8539, 0.5517], ["O", 0.8449, 0.4925, 0.7147], ["O", 0.526, 0.7602, 0.6663], ["O", 0.5232, 0.0433, 0.8578], ["O", 0.0916, 0.1092, 0.8019], ["O", 0.5211, 0.4336, 0.8575], ["Al", 0.24, 0.4801, 0.6269], ["O", 0.2436, 0.546, 0.5835], ["O", 0.2412, 0.9903, 0.846], ["O", 0.8219, 0.2833, 0.4668], ["O", 0.9833, 0.6235, 0.5732], ["O", 0.7768, 0.7652, 0.4668], ["O", 0.2001, 0.9503, 0.9557], ["O", 0.1482, 0.9155, 0.6059], ["O", 0.6069, 0.4693, 0.9572], ["O", 0.599, 0.7658, 0.5127], ["O", 0.429, 0.6164, 0.8234], ["O", 0.1399, 0.613, 0.9872], ["Zn", 0.0633, 0.8945, 0.7137], ["O", 0.5964, 0.0709, 0.9768], ["O", 0.6924, 0.0815, 0.8079], ["Zn", 0.3274, 0.9006, 0.7227], ["Al", 0.6905, 0.6663, 0.4953], ["O", 0.2549, 0.7572, 0.7208], ["O", 0.4064, 0.6463, 0.5367], ["O", 0.2188, 0.1792, 0.6127], ["O", 0.6022, 0.002, 0.5368], ["O", 0.8994, 0.3211, 0.8852], ["O", 0.4118, 0.0573, 0.9253], ["O", 0.1184, 0.9091, 0.7622], ["Al", 0.5108, 0.9836, 0.949], ["O", 0.8266, 0.89, 0.5403], ["Zn", 0.2213, 0.3386, 0.9632], ["O", 0.2664, 0.7899, 0.4693], ["Al", 0.4443, 0.7712, 0.5614], ["O", 0.9261, 0.8943, 0.822], ["Al", 0.5368, 0.5752, 0.8524], ["Zn", 0.0914, 0.8637, 0.9278], ["Al", 0.9951, 0.6662, 0.6195], ["Zn", 0.0469, 0.6025, 0.8666], ["Zn", 0.1529, 0.7502, 0.7672], ["Zn", 0.2794, 0.4446, 0.4833], ["O", 0.3185, 0.4562, 0.9707], ["Al", 0.8383, 0.2218, 0.858], ["O", 0.8363, 0.3745, 0.6365], ["O", 0.9972, 0.1786, 0.9475], ["O", 0.0076, 0.4289, 0.5361], ["O", 0.1791, 0.7581, 0.5481], ["Al", 0.178, 0.3659, 0.8366], ["O", 0.8638, 0.0182, 0.6128], ["O", 0.8038, 0.9773, 0.9476], ["Zn", 0.2466, 0.0297, 0.6085], ["O", 0.7336, 0.1964, 0.5945], ["O", 0.4568, 0.9838, 0.4648], ["O", 0.0618, 0.0117, 0.9015], ["Zn", 0.1155, 0.8648, 0.5154], ["O", 0.1292, 0.3904, 0.6282], ["O", 0.6331, 0.6305, 0.4455], ["O", 0.7818, 0.7806, 0.7703], ["Zn", 0.9405, 0.8018, 0.8637], ["O", 0.596, 0.0219, 0.6599], ["Zn", 0.3719, 0.0102, 0.8755], ["O", 0.3018, 0.2918, 0.4754], ["O", 0.6128, 0.5432, 0.5125]]}, "structure_after_r2scan": {"lattice_angstrom": [[12.272, 0.0, 0.0], [0.0, 12.272, 0.0], [0.0, 0.0, 36.356]], "sites_fractional": [["Ga", 0.0161, 0.0316, 0.421], ["Ga", 0.2367, 0.2285, 0.4289], ["Ga", 0.0168, 0.5212, 0.4133], ["Ga", 0.2169, 0.7348, 0.4217], ["Ga", 0.5208, 0.0311, 0.4235], ["Ga", 0.7251, 0.2308, 0.4264], ["Ga", 0.5062, 0.5381, 0.425], ["Ga", 0.7188, 0.7198, 0.4191], ["Sb", 0.134, 0.3705, 0.3819], ["Sb", 0.375, 0.1309, 0.3823], ["Sb", 0.1191, 0.8825, 0.3809], ["Sb", 0.3709, 0.638, 0.3801], ["Sb", 0.6151, 0.3792, 0.3864], ["Sb", 0.8689, 0.1339, 0.3804], ["Sb", 0.6213, 0.8786, 0.382], ["Sb", 0.8665, 0.6249, 0.3766], ["Ga", 0.0013, 0.2529, 0.3382], ["Ga", 0.2514, 0.0009, 0.3388], ["Ga", 0.9977, 0.7529, 0.3376], ["Ga", 0.2541, 0.5008, 0.3385], ["Ga", 0.5002, 0.255, 0.3392], ["Ga", 0.7509, 0.9984, 0.3385], ["Ga", 0.5003, 0.7553, 0.3374], ["Ga", 0.7433, 0.4924, 0.3382], ["Sb", 0.125, 0.125, 0.2954], ["Sb", 0.375, 0.375, 0.2954], ["Sb", 0.125, 0.625, 0.2954], ["Sb", 0.375, 0.875, 0.2954], ["Sb", 0.625, 0.125, 0.2954], ["Sb", 0.875, 0.375, 0.2954], ["Sb", 0.625, 0.625, 0.2954], ["Sb", 0.875, 0.875, 0.2954], ["Ga", 0.0, 0.0, 0.2532], ["Ga", 0.25, 0.25, 0.2532], ["Ga", 0.0, 0.5, 0.2532], ["Ga", 0.25, 0.75, 0.2532], ["Ga", 0.5, 0.0, 0.2532], ["Ga", 0.75, 0.25, 0.2532], ["Ga", 0.5, 0.5, 0.2532], ["Ga", 0.75, 0.75, 0.2532], ["Sb", 0.125, 0.375, 0.211], ["Sb", 0.375, 0.125, 0.211], ["Sb", 0.125, 0.875, 0.211], ["Sb", 0.375, 0.625, 0.211], ["Sb", 0.625, 0.375, 0.211], ["Sb", 0.875, 0.125, 0.211], ["Sb", 0.625, 0.875, 0.211], ["Sb", 0.875, 0.625, 0.211], ["Ga", 0.0, 0.25, 0.1688], ["Ga", 0.25, 0.0, 0.1688], ["Ga", 0.0, 0.75, 0.1688], ["Ga", 0.25, 0.5, 0.1688], ["Ga", 0.5, 0.25, 0.1688], ["Ga", 0.75, 0.0, 0.1688], ["Ga", 0.5, 0.75, 0.1688], ["Ga", 0.75, 0.5, 0.1688], ["Sb", 0.125, 0.125, 0.1266], ["Sb", 0.375, 0.375, 0.1266], ["Sb", 0.125, 0.625, 0.1266], ["Sb", 0.375, 0.875, 0.1266], ["Sb", 0.625, 0.125, 0.1266], ["Sb", 0.875, 0.375, 0.1266], ["Sb", 0.625, 0.625, 0.1266], ["Sb", 0.875, 0.875, 0.1266], ["Ga", 0.9988, 0.0036, 0.0805], ["Ga", 0.2519, 0.2453, 0.0832], ["Ga", 0.9997, 0.4981, 0.0838], ["Ga", 0.2521, 0.7487, 0.0873], ["Ga", 0.5046, 0.9935, 0.083], ["Ga", 0.7535, 0.2463, 0.0829], ["Ga", 0.5043, 0.4936, 0.0832], ["Ga", 0.7608, 0.7404, 0.083], ["Sb", 0.1194, 0.3631, 0.0419], ["Sb", 0.3656, 0.1026, 0.0401], ["Sb", 0.1327, 0.8648, 0.0429], ["Sb", 0.3828, 0.6345, 0.0448], ["Sb", 0.621, 0.3576, 0.0391], ["Sb", 0.8704, 0.134, 0.0333], ["Sb", 0.6399, 0.8717, 0.0409], ["Sb", 0.8697, 0.6051, 0.0391], ["Ga", 0.9467, 0.2814, 0.9807], ["Ga", 0.2791, 0.9426, 0.9947], ["Ga", 0.0289, 0.7159, 0.005], ["Ga", 0.2376, 0.5215, 0.0102], ["Ga", 0.5171, 0.1933, 0.9997], ["Ga", 0.7285, 0.0117, 0.9915], ["Ga", 0.4971, 0.765, 0.0009], ["Ga", 0.73, 0.4716, 0.9884], ["Zn", 0.4694, 0.7597, 0.9159], ["O", 0.0757, 0.7629, 0.8814], ["O", 0.6796, 0.8659, 0.854], ["Zn", 0.7241, 0.8735, 0.9112], ["O", 0.3394, 0.3933, 0.6137], ["Zn", 0.4935, 0.9541, 0.7717], ["O", 0.3531, 0.9422, 0.6763], ["Zn", 0.7785, 0.1524, 0.7734], ["O", 0.5484, 0.7821, 0.584], ["Zn", 0.7799, 0.5136, 0.6643], ["Zn", 0.8584, 0.5085, 0.5444], ["Zn", 0.0247, 0.2771, 0.9065], ["Zn", 0.1742, 0.8388, 0.8515], ["O", 0.2514, 0.5321, 0.7643], ["Zn", 0.044, 0.3042, 0.7089], ["O", 0.0634, 0.4523, 0.7202], ["Zn", 0.7309, 0.9768, 0.6495], ["O", 0.0775, 0.3492, 0.798], ["Zn", 0.6004, 0.4805, 0.5608], ["Zn", 0.6232, 0.1005, 0.4993], ["O", 0.632, 0.1181, 0.4454], ["Zn", 0.7245, 0.2907, 0.5143], ["O", 0.388, 0.428, 0.5329], ["Zn", 0.5237, 0.8843, 0.496], ["Zn", 0.6411, 0.3753, 0.879], ["O", 0.4901, 0.6469, 0.7398], ["O", 0.5985, 0.9603, 0.7336], ["O", 0.902, 0.6443, 0.8384], ["Zn", 0.9714, 0.9211, 0.6194], ["Al", 0.4526, 0.5387, 0.5079], ["O", 0.7705, 0.117, 0.6775], ["Al", 0.179, 0.7747, 0.5918], ["Zn", 0.3848, 0.8261, 0.6406], ["Zn", 0.0834, 0.4906, 0.7736], ["Al", 0.5404, 0.8986, 0.8607], ["O", 0.5442, 0.6325, 0.8941], ["O", 0.7443, 0.6028, 0.9601], ["Zn", 0.1, 0.0894, 0.8579], ["Al", 0.4149, 0.3153, 0.847], ["Zn", 0.0367, 0.6269, 0.4787], ["O", 0.4091, 0.1758, 0.5612], ["O", 0.3827, 0.9894, 0.6078], ["Zn", 0.4456, 0.011, 0.5596], ["Zn", 0.2068, 0.0077, 0.7896], ["O", 0.454, 0.2575, 0.959], ["Zn", 0.9582, 0.5816, 0.7161], ["O", 0.108, 0.6342, 0.4298], ["Zn", 0.3441, 0.3897, 0.7699], ["Zn", 0.2217, 0.4542, 0.7099], ["Zn", 0.0555, 0.523, 0.9519], ["O", 0.001, 0.7249, 0.697], ["O", 0.4921, 0.2257, 0.8185], ["Al", 0.4322, 0.0391, 0.6507], ["Zn", 0.8626, 0.8648, 0.4824], ["Zn", 0.4944, 0.4351, 0.6344], ["Zn", 0.9801, 0.2645, 0.5551], ["Zn", 0.2526, 0.6795, 0.5084], ["O", 0.322, 0.7642, 0.5981], ["O", 0.4049, 0.5166, 0.4636], ["O", 0.5302, 0.6902, 0.959], ["O", 0.0298, 0.189, 0.6757], ["O", 0.2828, 0.3211, 0.7259], ["O", 0.3935, 0.8766, 0.5328], ["Al", 0.5886, 0.139, 0.8391], ["O", 0.9706, 0.9479, 0.6754], ["Zn", 0.5717, 0.6769, 0.621], ["Zn", 0.7751, 0.0258, 0.5608], ["O", 0.1099, 0.6954, 0.6248], ["O", 0.4034, 0.1781, 0.6524], ["O", 0.859, 0.0266, 0.7491], ["O", 0.0552, 0.3664, 0.9515], ["Al", 0.9975, 0.231, 0.7914], ["Zn", 0.96, 0.3595, 0.4849], ["Zn", 0.5548, 0.2568, 0.7732], ["O", 0.3753, 0.2439, 0.8848], ["Zn", 0.5373, 0.5584, 0.7802], ["O", 0.9576, 0.5552, 0.9137], ["Zn", 0.9146, 0.0848, 0.6997], ["Zn", 0.6561, 0.7682, 0.808], ["Zn", 0.9725, 0.9797, 0.7846], ["Zn", 0.384, 0.7682, 0.823], ["O", 0.7731, 0.1297, 0.5217], ["O", 0.8087, 0.7483, 0.8978], ["O", 0.1825, 0.986, 0.51], ["O", 0.338, 0.968, 0.7651], ["O", 0.8717, 0.2187, 0.814], ["O", 0.961, 0.2224, 0.6037], ["Zn", 0.1247, 0.0828, 0.9417], ["Zn", 0.5762, 0.8607, 0.6905], ["Zn", 0.833, 0.3612, 0.738], ["Zn", 0.8286, 0.1604, 0.6287], ["Zn", 0.409, 0.2704, 0.5149], ["O", 0.4183, 0.8852, 0.9775], ["Zn", 0.7813, 0.9764, 0.8347], ["Zn", 0.0951, 0.5355, 0.5497], ["Al", 0.0805, 0.2222, 0.6318], ["O", 0.1697, 0.5441, 0.5013], ["O", 0.1184, 0.2496, 0.8654], ["O", 0.7406, 0.8593, 0.6866], ["Zn", 0.8711, 0.6777, 0.9406], ["Zn", 0.1484, 0.6768, 0.6763], ["Zn", 0.9528, 0.4074, 0.6308], ["O", 0.6504, 0.587, 0.6535], ["O", 0.2327, 0.1937, 0.947], ["Zn", 0.879, 0.1296, 0.4839], ["O", 0.0064, 0.2146, 0.5058], ["Zn", 0.8877, 0.7361, 0.5424], ["O", 0.4807, 0.5526, 0.5948], ["O", 0.6745, 0.234, 0.8629], ["O", 0.6312, 0.6093, 0.8229], ["O", 0.9297, 0.555, 0.6457], ["O", 0.231, 0.5413, 0.6672], ["O", 0.9438, 0.2492, 0.746], ["O", 0.1454, 0.5024, 0.8481], ["Al", 0.7206, 0.3294, 0.5987], ["O", 0.7034, 0.2853, 0.7505], ["Zn", 0.2584, 0.5752, 0.8204], ["Zn", 0.3901, 0.2551, 0.697], ["Zn", 0.8989, 0.0508, 0.9203], ["Zn", 0.6229, 0.1021, 0.702], ["O", 0.7139, 0.5033, 0.8947], ["O", 0.965, 0.4922, 0.4603], ["Zn", 0.3387, 0.6433, 0.7387], ["O", 0.2299, 0.7414, 0.8125], ["Zn", 0.8928, 0.7147, 0.7906], ["Zn", 0.8476, 0.4361, 0.9157], ["O", 0.895, 0.7777, 0.6198], ["O", 0.9849, 0.7647, 0.4978], ["Zn", 0.4484, 0.4163, 0.9635], ["Zn", 0.5886, 0.3617, 0.7183], ["Al", 0.3646, 0.1915, 0.9281], ["Zn", 0.3367, 0.2319, 0.6065], ["Zn", 0.1128, 0.1084, 0.4928], ["Zn", 0.3105, 0.9249, 0.4868], ["O", 0.5141, 0.8479, 0.8107], ["O", 0.0189, 0.6366, 0.7684], ["O", 0.7531, 0.3918, 0.5556], ["O", 0.9845, 0.7689, 0.9599], ["O", 0.9407, 0.9967, 0.4651], ["Zn", 0.5618, 0.2112, 0.5706], ["O", 0.4996, 0.4387, 0.6857], ["Zn", 0.7641, 0.62, 0.8625], ["O", 0.5698, 0.2476, 0.516], ["O", 0.5665, 0.8987, 0.9158], ["Zn", 0.8737, 0.7955, 0.6723], ["O", 0.1251, 0.1282, 0.4397], ["Al", 0.6191, 0.5882, 0.9344], ["O", 0.5215, 0.2061, 0.7224], ["Zn", 0.7528, 0.9045, 0.7408], ["O", 0.5024, 0.4116, 0.7663], ["Zn", 0.5408, 0.6005, 0.6922], ["O", 0.8327, 0.0759, 0.8729], ["Al", 0.3571, 0.5007, 0.5747], ["O", 0.4066, 0.8366, 0.8736], ["O", 0.7796, 0.6283, 0.5257], ["O", 0.8343, 0.3787, 0.967], ["O", 0.5806, 0.3615, 0.5972], ["O", 0.2998, 0.3595, 0.8216], ["Zn", 0.6606, 0.832, 0.5503], ["O", 0.8259, 0.4962, 0.7156], ["O", 0.4969, 0.7473, 0.6663], ["O", 0.5066, 0.036, 0.8567], ["O", 0.0717, 0.1046, 0.8003], ["O", 0.5038, 0.4253, 0.8587], ["Al", 0.2144, 0.4611, 0.6275], ["O", 0.2167, 0.5272, 0.584], ["O", 0.2256, 0.9867, 0.8449], ["O", 0.8095, 0.2767, 0.4676], ["O", 0.9649, 0.6159, 0.5699], ["O", 0.7635, 0.7568, 0.4651], ["O", 0.1863, 0.9429, 0.9555], ["O", 0.1208, 0.9064, 0.6006], ["O", 0.5897, 0.4624, 0.9562], ["O", 0.5846, 0.7545, 0.5097], ["O", 0.4125, 0.6081, 0.8242], ["O", 0.128, 0.6056, 0.9875], ["Zn", 0.0445, 0.8753, 0.7126], ["O", 0.585, 0.067, 0.9761], ["O", 0.6767, 0.0765, 0.8068], ["Zn", 0.3022, 0.8925, 0.7218], ["Al", 0.6748, 0.6544, 0.4925], ["O", 0.233, 0.7468, 0.7196], ["O", 0.3852, 0.6379, 0.5363], ["O", 0.1913, 0.1632, 0.6101], ["O", 0.5924, 0.9923, 0.5376], ["O", 0.8819, 0.3103, 0.8864], ["O", 0.3961, 0.0515, 0.9256], ["O", 0.0995, 0.9013, 0.7603], ["Al", 0.4975, 0.9797, 0.9489], ["O", 0.8078, 0.876, 0.5378], ["Zn", 0.2006, 0.3258, 0.9698], ["O", 0.2504, 0.7846, 0.4687], ["Al", 0.4212, 0.7617, 0.5611], ["O", 0.9099, 0.8861, 0.821], ["Al", 0.5211, 0.5668, 0.8528], ["Zn", 0.0771, 0.856, 0.9282], ["Al", 0.9722, 0.6595, 0.6163], ["Zn", 0.0312, 0.5968, 0.8676], ["Zn", 0.1375, 0.743, 0.7678], ["Zn", 0.2641, 0.4362, 0.4817], ["O", 0.3007, 0.4474, 0.9701], ["Al", 0.8191, 0.2118, 0.8593], ["O", 0.8019, 0.3691, 0.6355], ["O", 0.981, 0.1674, 0.9467], ["O", 0.9852, 0.4135, 0.5381], ["O", 0.1596, 0.744, 0.5459], ["Al", 0.1617, 0.3594, 0.8376], ["O", 0.8348, 0.0046, 0.6097], ["O", 0.7902, 0.9687, 0.9478], ["Zn", 0.2263, 0.0148, 0.6038], ["O", 0.7055, 0.188, 0.5935], ["O", 0.4482, 0.9801, 0.465], ["O", 0.0469, 0.0037, 0.9004], ["Zn", 0.1042, 0.8544, 0.5122], ["O", 0.1053, 0.3675, 0.633], ["O", 0.6244, 0.6185, 0.444], ["O", 0.7632, 0.7743, 0.7704], ["Zn", 0.9245, 0.7959, 0.8641], ["O", 0.5702, 0.005, 0.6587], ["Zn", 0.3558, 0.0088, 0.8752], ["O", 0.2891, 0.2833, 0.4749], ["O", 0.5922, 0.5349, 0.512]]}, "definitions": "The barrier for holes is the channel's valence edge less the insulator's, and that for electrons is the insulator's conduction edge less the channel's. By our own rule, the glass's valence edge passes over one filled level for every 20 anions, which in oxides usually puts it 0.2 to 0.7 eV under the highest, and with nitrogen can put it further. Its conduction edge passes over up to as many empty levels that are spread over fewer than ten atoms.", "run_times": ["r²SCAN and HSE06 on the channel's crystal in our DFT code (8 atoms): 64 s on 16 vCPUs (AMD EPYC).", "melt, quench and vibrations of the glass with PET-MAD, 6 runs (147 atoms): 2,968 to 3,508 s each on 4 vCPUs (AMD EPYC, Intel Xeon).", "r²SCAN relaxation of the glass in our DFT code, 6 runs (147 atoms): 330 to 1,006 s each on 16 vCPUs (Intel Xeon).", "levels of the glass in our DFT code, once with HSE06 and twice with dielectric-dependent PBE0, 6 runs (147 atoms): 983 to 1,627 s each on 16 vCPUs (Intel Xeon).", "melt and quench of the insulator on the channel with PET-MAD, 10 runs (310 atoms): 1,059 to 1,862 s each on 16 vCPUs (AMD EPYC, Intel Xeon).", "r²SCAN relaxation of the stack in our DFT code, 10 runs (310 atoms): 411 to 1,276 s each on 16 vCPUs (AMD EPYC, Intel Xeon)."]}